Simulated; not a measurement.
{"formula": "KBaB5O9", "space_group": "P2_1/c", "property": "relaxed structure and ground state", "method": {"name": "r²SCAN+D3", "program": "dft", "in_general": "The crystal is relaxed with density functional theory in a plane-wave PAW code, using r²SCAN+D3, with spin. That is r²SCAN, a meta-GGA functional, with the D3(BJ) correction for dispersion forces. DFT starts from a learned potential's guess (PET-MAD or PET-OMat) where that lies near the starting structure, and from the starting structure too where the guess goes far. A few collinear magnetic orders are tried wherever a moment survives, and the relaxation keeps the starting symmetry unless such an order lowers it. All this is at 0 K, for perfectly ordered crystals, without zero-point energy, spin–orbit coupling or a Hubbard U. D3 adds an attraction between pairs of atoms, whose strength goes by their elements and their numbers of neighbours. It is used with Becke–Johnson damping and without its three-body term. D4 has one, but its pair terms differ too, since they depend on charges and have other fitted numbers. In the binding between layers, chains or molecules, that difference outweighed the triples in about half of 38 crystals that we compared. For some elements the pairs' strength can change abruptly with the number of neighbours, which put steps of up to 75 meV per atom in the energies of their measured crystals as we scaled the cells. Such steps turned up with Cr, Mn, Fe, Co, Ni, Ge, Mo, Tc, Ru, Pd, In, Sn, W, Re, Tl and Pb, though seldom with some of them."}, "values": {"volume_Å3_per_atom": 12.21, "density_g_per_cm3": 3.18, "formation_energy_eV_per_atom": -2.756, "band_gap_eV": 5.72, "least_direct_gap_eV": 5.72, "magnetic_order": "none"}, "structure": {"cell": {"a": 6.673, "b": 14.421, "c": 8.39, "beta": 104.53}, "sites": [["K", "4e", 0.0345, 0.086, 0.3446], ["Ba", "4e", 0.4064, 0.7257, 0.4375], ["B", "4e", 0.0469, 0.1513, 0.8664], ["B", "4e", 0.0857, 0.245, 0.6249], ["B", "4e", 0.2963, 0.5598, 0.7264], ["B", "4e", 0.3323, 0.1149, 0.7322], ["B", "4e", 0.4182, 0.5487, 0.1689], ["O", "4e", 0.0099, 0.1821, 0.0243], ["O", "4e", 0.0144, 0.7293, 0.7537], ["O", "4e", 0.0899, 0.5718, 0.6913], ["O", "4e", 0.2472, 0.1902, 0.6085], ["O", "4e", 0.261, 0.1277, 0.8789], ["O", "4e", 0.2817, 0.0254, 0.652], ["O", "4e", 0.3573, 0.6363, 0.1386], ["O", "4e", 0.3703, 0.0282, 0.2719], ["O", "4e", 0.4358, 0.63, 0.7231]], "relaxed_in": "r²SCAN+D3", "starting_structure": "a measured one from the Crystallography Open Database", "before_relaxation": {"space_group": "P2_1/c", "cell": {"a": 6.668, "b": 14.511, "c": 8.419, "beta": 105.09}, "sites": [["K", "4e", 0.0321, 0.0855, 0.3367], ["Ba", "4e", 0.4094, 0.7298, 0.4426], ["B", "4e", 0.044, 0.1542, 0.8642], ["B", "4e", 0.084, 0.2439, 0.6209], ["B", "4e", 0.295, 0.5611, 0.7278], ["B", "4e", 0.335, 0.1143, 0.7321], ["B", "4e", 0.42, 0.5474, 0.1748], ["O", "4e", 0.0111, 0.1848, 0.0195], ["O", "4e", 0.0153, 0.7304, 0.7581], ["O", "4e", 0.0897, 0.5746, 0.6933], ["O", "4e", 0.2464, 0.1877, 0.6057], ["O", "4e", 0.2609, 0.1304, 0.878], ["O", "4e", 0.2828, 0.0259, 0.6571], ["O", "4e", 0.362, 0.6354, 0.1487], ["O", "4e", 0.3672, 0.0254, 0.271], ["O", "4e", 0.4356, 0.6317, 0.7207]]}}, "measured": ["Measured at an unlisted temperature: a = 6.668 Å, b = 14.511 Å, c = 8.419 Å and β = 105.09° (Mutailipu et al., Inorganic Chemistry, 2016; COD 4348978). The relaxed volume is 0.6% smaller. In the measured cell, the relaxed fractional coordinates put every atom within 0.09 Å of its measured place."], "notes_on_the_results": {"notes": ["Relaxed KBaB₅O₉: space group P2_1/c, 64 atoms in the primitive cell, 12.21 Å³ per atom, 3.18 g/cm³", "Neighbours: K has 8 O at 2.60 to 2.99 Å. Ba has 8 O at 2.68 to 2.94 Å [distorted BaO₈ hexagonal bipyramid]. B1 and B4 have 4 O at 1.44 to 1.51 Å. B2, B3 and B5 have 3 O at 1.33 to 1.40 Å. O1, O2 and O4 have 2 B at 1.36 to 1.51 Å (121 to 132° apart), 1 Ba at 2.72 to 2.94 Å and 1 K at 2.76 to 2.99 Å. O3 and O8 have 2 B at 1.35 to 1.47 Å (123 to 134° apart) and 1 K at 2.60 to 2.68 Å. O5 has 2 B at 1.44 and 1.45 Å (120° apart) and 1 Ba at 2.75 Å. O6 has 2 B at 1.39 and 1.46 Å (124° apart) and 2 K at 2.66 and 2.83 Å. O7 has 1 B at 1.33 Å, 2 Ba at 2.68 and 2.77 Å and 1 K at 2.75 Å. O9 has 2 B at 1.38 and 1.51 Å (123° apart) and 2 Ba at 2.73 and 2.79 Å. The shortest K–B distance is 3.04 Å, Ba–B 3.22 Å, K–K 3.71 Å and K–Ba 3.85 Å.", "Formation energy: −2.756 eV per atom, from bcc K (space group Im-3m), bcc Ba (space group Im-3m), α-rhombohedral B (space group R-3m) and O₂ molecules.", "Magnetism: no moments survive from a start with parallel spins.", "Band gap (r²SCAN+D3): 5.72 eV, direct, at Γ. The valence bands are as high at a point near k = (0.22, 0, 0.11), to within 0.01 eV. Here k is in the reciprocal axes of the conventional cell."]}, "run_times": {"this_calculation": ["The learned potential PET-MAD, first guess at the structure, which DFT may not use (64 atoms): 30 s on 4 vCPUs (AMD EPYC).", "r²SCAN+D3 single point, 2 runs (64 atoms): 15 s (12 k-points, spin-polarised) and 53 s (60 k-points) on 16 vCPUs.", "r²SCAN+D3 relaxation (64 atoms, 12 k-points, 7 steps): 19 s on 16 vCPUs (AMD EPYC).", "r²SCAN+D3 single point with band energies, 2 runs (64 atoms, 12 k-points): 31 s (bands at 15 k-points) and 74 s (bands at 47 k-points) on 16 vCPUs (Intel Xeon).", "s-dftd3, D3 dispersion energies at several volumes (64 atoms): 1 s on 4 vCPUs (AMD EPYC).", "Together these used 53 vCPU-minutes."]}}